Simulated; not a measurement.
{"formula": "NiTeSe", "space_group": "Cm", "property": "orbital make-up of the electronic states", "method": {"name": "r²SCAN+rVV10, with Löwdin's projections of the states", "program": "our DFT code", "known_error": "In our tests on 61 crystals, our DFT code and VASP agreed within 0.05 eV on a centre and 1 point on a share nine times in ten, but another choice of orbitals often changes a share by 10 to 60% of itself, and typically moves a centre by 0.1 eV, or by 0.3 for an early metal's d and 0.7 for a metal's p."}, "notes": ["Our DFT code projects the states on free atoms' orbitals, made orthogonal by Löwdin's method, and our own script averages over energy, so counts and shares are approximate.", "A shell's centre is the mean energy of the middle 80% of its filled states, over all its element's atoms, and its marks are the means around their 10% and 90% points. Its count includes its share of the bonds, so a formally empty shell has one too.", "Energies are from the Fermi level, and states are counted down to −12 eV, or −17 for Te 5s, Te 5p and Se 4p. A shell may have gaps between its marks, so its centre is a mean and needn't be a level. Weight in a distant band can pull a mark far out, and the centre too.", "Densities of states are of both spins, and are converged to about 5%, except beside narrow peaks and in dips. Those at the Fermi level are averaged over about 0.1 eV, so beside a steep edge they take in its tail.", "The rest of the states lies in shells that aren't named, such as most elements' outer s, or in no orbital, as between the atoms. Most metals' empty p shells aren't projected on, so their neighbours' counts and shares take in part of that weight.", "These states are calculated without spin–orbit coupling, which would split Se 4p and Te 5p."], "caution": "The crystal's structure or ground state is in some doubt; see the notes after the results.", "structure": {"cell": {"a": 6.33, "b": 3.679, "c": 10.841, "beta": 92.16}, "sites": [["Ni", "2a", 0, 0, 0], ["Ni", "2a", 0.3068, 0, 0.4584], ["Te", "2a", 0.3268, 0, 0.8737], ["Te", "2a", 0.651, 0, 0.5854], ["Se", "2a", 0.6729, 0, 0.109], ["Se", "2a", 0.9632, 0, 0.35]], "relaxed_in": "r²SCAN+rVV10", "starting_structure": "a calculated one from the Alexandria database"}, "values": {"filled_shells": {"Ni 3d": {"electrons_per_atom": 8.7, "centre_eV": -2.74, "lower_mark_eV": -4.3, "upper_mark_eV": -1.6}, "Te 5s": {"electrons_per_atom": 1.9, "centre_eV": -11.91, "lower_mark_eV": -13.2, "upper_mark_eV": -7.8}, "Te 5p": {"electrons_per_atom": 4.1, "centre_eV": -3.72, "lower_mark_eV": -6.2, "upper_mark_eV": -1.1}, "Se 4p": {"electrons_per_atom": 4.4, "centre_eV": -3.56, "lower_mark_eV": -5.9, "upper_mark_eV": -1.0}}, "states_at_the_fermi_level_per_eV_per_atom": 0.42, "mean_states_per_eV_per_atom_in_ranges_from_the_fermi_level": {"−1.5 to 0 eV": 0.5, "−0.3 to 0 eV": 0.39, "0 to 0.3 eV": 0.53, "0 to 1.5 eV": 0.75}, "shares_at_the_fermi_level_percent": {"Te 5p": 33, "Ni 3d": 32, "Se 4p": 30, "Te 5s": 1, "the rest": 5}, "states_at_the_fermi_level_per_eV_per_atom_of_its_element": {"Ni 3d": 0.4, "Te 5s": 0.012, "Te 5p": 0.41, "Se 4p": 0.37}}, "ground_state": {"method": "r²SCAN+rVV10", "program": "our DFT code", "energy_above_hull_meV_per_atom": 32, "magnetic_order": "none"}, "notes_on_the_results": {"notes": ["Within 1.5 eV of the Fermi level the density of states, per eV and atom and averaged over about 0.1 eV, is highest (1.18) at +1.35 eV. Within 1.5 eV of the Fermi level it is lowest (0.31) at −0.40 eV.", "The remaining notes are on the crystal's structure and ground state.", "The crystal's relaxation moved far from the starting structure.", "Another structure of this formula, one from the Materials Project in space group P3m1, lies 25 meV per atom below the crystal."]}, "run_times": {"this_property": ["Our DFT code, r²SCAN+rVV10 single point with density of states (6 atoms, 484 k-points, 2,646-point k-mesh for the density of states): 52 s on 16 vCPUs (AMD EPYC)."]}}